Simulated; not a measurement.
{"formula": "Sr2In5Al3", "space_group": "P-4m2", "property": "Bader charges", "method": {"name": "r²SCAN, with Bader's analysis of the density", "program": "our DFT code", "known_error": "In our tests on over 100 crystals, our DFT code's and VASP's mean charges of an element differed by 0.01 e in the median, and by about 0.3 e at most, in perchlorates, where our DFT code's match a calculation with all the electrons."}, "notes": ["Sites are numbered by element in the order of the structure's list, and are given only where an element's atoms differ by 0.05 e or more.", "A Bader charge is not an oxidation state: in a salt it's usually smaller, and in an alloy it also counts how the atoms share the space.", "Our own script averages the atoms' charges, and gives any maximum of the density on a bond between two like atoms of a non-metal or metalloid to those atoms.", "Electrons between the atoms, as in an electride, count as an atom's unless the density has a maximum there."], "values": {"mean_charges_e": {"Sr": 1.4, "In": -0.59, "Al": 0.05}, "charges_of_unlike_sites_e": {"In1": -0.22, "In2": -0.21, "In3": -0.89, "In4": -0.82, "Al1": -0.23, "Al2": 0.2}, "mean_basin_volumes_Å3": {"Sr": 21.6, "In": 30.8, "Al": 22.1}}, "structure": {"cell": {"a": 4.746, "c": 11.698}, "sites": [["Sr", "2g", 0, 0.5, 0.2627], ["In", "1a", 0, 0, 0], ["In", "1b", 0.5, 0.5, 0], ["In", "1c", 0.5, 0.5, 0.5], ["In", "2g", 0, 0.5, 0.8513], ["Al", "1d", 0, 0, 0.5], ["Al", "2g", 0, 0.5, 0.6231]], "relaxed_in": "r²SCAN", "starting_structure": "a calculated one from the Alexandria database"}, "ground_state": {"method": "r²SCAN", "program": "our DFT code", "energy_above_hull_meV_per_atom": 46, "magnetic_order": "none"}, "run_times": {"this_property": ["Our DFT code, r²SCAN single point with Bader charges (10 atoms, 384 k-points): 31 s on 4 vCPUs (AMD EPYC)."]}}